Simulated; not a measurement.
{"formula": "Sr6Au2S", "space_group": "Pnnm", "property": "electric field gradients and quadrupole couplings", "method": {"name": "r²SCAN", "program": "dft", "known_error": "These runs use's own PAW data, which differ from the ground state's."}, "notes": ["The gradients are for atoms at rest. Vzz is the tensor's principal value of largest size. A coupling is the size of eQVzz/h, for the isotope's tabulated quadrupole moment Q (Stone, IAEA, INDC(NDS)-0833, 2021). A site's number counts its element's sites in the structure's order.", "Spin–orbit coupling is left out, which can move the gradients at and beside Au. In our tests it moved some heavy elements' by next to nothing, and Bi's in Bi₂Se₃ by over half."], "caution": "Some of these results are doubtful; see the notes after them.", "structure": {"cell": {"a": 7.217, "b": 7.69, "c": 13.117}, "sites": [["Sr", "4g", 0.2339, 0.1707, 0], ["Sr", "8h", 0.2398, 0.6644, 0.1614], ["Au", "4e", 0, 0, 0.1763], ["S", "2c", 0, 0.5, 0]], "relaxed_in": "r²SCAN", "starting_structure": "a calculated one from the Alexandria database"}, "values": {"sites": {"Sr1": {"Vzz_1e21_V_per_m2": -0.66, "asymmetry": 0.74, "isotope": "87Sr", "quadrupole_coupling_size_MHz": 4.84, "highest_NQR_line_MHz": 0.771}, "Sr2": {"Vzz_1e21_V_per_m2": 5.31, "asymmetry": 0.88, "isotope": "87Sr", "quadrupole_coupling_size_MHz": 39.2, "highest_NQR_line_MHz": 6.1}, "Au": {"Vzz_1e21_V_per_m2": 5.26, "asymmetry": 0.29, "Vzz_axis": "at 69° to its shortest bond (to Sr)", "isotope": "197Au", "quadrupole_coupling_size_MHz": 69.5, "highest_NQR_line_MHz": 35.2}, "S": {"Vzz_1e21_V_per_m2": 0.42, "asymmetry": 0.95, "isotope": "33S", "quadrupole_coupling_size_MHz": 0.706, "highest_NQR_line_MHz": 0.402}}}, "ground_state": {"method": "r²SCAN", "program": "dft", "energy_above_hull_meV_per_atom": 68, "magnetic_order": "none", "kind_of_order_is_decided_in_this_method": false}, "notes_on_the_results": {"notes": ["At Au, a coarser mesh of k-points changes the gradient by 5%.", "By Löwdin's projections in the DFT code, Au's d orbitals hold 9.68 electrons, and dxy + dx²−y² − (dxz + dyz)/2 − dz² is 0.00, with z along the axis of Vzz. These counts move charge from anions to cations, so they compare only between sites with like neighbours, and to about 0.03 electron. A positive imbalance makes Vzz more positive, but uneven p orbitals, which aren't counted, often outweigh it.", "The gradient at Au is less sure than the known error says. Those of linear gold(I) were 11 to 38% too small, and those of square-planar gold(III) up to 1.9 mm/s off, most of all where the measured one is near zero.", "At Sr1, Sr2 and S, a coarser mesh of k-points may change the gradient by up to a quarter, or by 0.04 × 10²¹ V/m² where it is small.", "Where the asymmetry is near 1, Vzz's sign and axis say little."]}, "run_times": {"this_property": ["r²SCAN single point with electric field gradients (18 atoms, 280 k-points): 4.5 min on 4 vCPUs (Intel Xeon).", "r²SCAN single point with electric field gradients on a coarser k-mesh as a check (18 atoms, 120 k-points): 43 s on 4 vCPUs (Intel Xeon).", "r²SCAN single point (18 atoms, 120 k-points): 57 s on 16 vCPUs (Intel Xeon).", "Together these used 36 vCPU-minutes."]}}